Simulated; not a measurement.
{"material": "amorphous SiO₂/largely crystalline HfO₂ with an oxide layer of 75% Li and 25% Ga", "family": "dipole layers between amorphous silica and largely crystalline hafnia", "design": {"dopant": "Li", "codopant": "Ga", "share": 25}, "added_cations_1e14_per_cm2": {"Ga": 1.81, "Li": 5.44}, "method": "Learned potentials made this structure. NEP89 quenched the two films, and PET-MAD relaxed them, and then, with every mass set to 25 u, melted the middle of the stack at 5000 K, held it at 3200 K for 4.5 ps, cooled it to 1400 K in 9 ps and then to 100 K, and relaxed it. r²SCAN at 500 eV (PAW, Γ point, dipole correction) then relaxed it for up to 12 steps, towards 0.12 eV/Å. Atoms tagged 0 stayed where the potentials put them, and those tagged 2 moved as one body. The undoped stacks' and crystalline oxides' values were calculated beforehand in the DFT code, with the same PAW files. A threshold shift is the vacuum step of a blank, which is the same stack with a layer of HfO₂, less this stack's.", "check_against_measurements": "This method missed its check: for six elements, differences between mean shifts were 0.32 V off, where 0.25 was allowed and predicting no change gives 0.44. That supports a large change's direction, and not its size. The other quantities are unchecked. No measured shift was compared for Ga. No measured shift was compared for Li.", "limits": "There is no silicon channel, gate metal or fixed charge, and the layer was put at the interface by hand. The potentials have no explicit long-range electrostatics. PET-MAD's energies favour large dipoles more than r²SCAN's do, so it probably exaggerates differences between layers. The slab's free faces can set its gap. The melt's height is fixed by an assumed volume for each oxide, which the added thickness mostly repeats.", "note": "This is one small glass. Its step scatters from glass to glass by 0.6 to 1.2 V, depending on the layer, so only the mean of many is a prediction. A state's shares are as the DFT code divides it among the atoms, and another division would give other shares.", "zero_of_the_shifts": "The blank only adds HfO₂ to HfO₂, which should shift nothing, yet its vacuum step lies 0.26 ± 0.05 V from that of the stack with no layer, for an unknown cause. So the zero of these shifts is unsure by about that much, and those from the blank were mostly more negative than the measured ones.", "threshold_shift_of_all_cells_V": {"mean": -0.715, "standard_error": 0.075, "cells": 126, "mean_from_the_stack_with_no_layer": -0.449}, "r2SCAN": {"vacuum_step_hafnia_less_silica_eV": -1.75, "slab_gap_eV": 3.9, "highest_filled_state_shares": {"O": 0.94, "Si": 0.03, "Hf": 0.02, "Ga": 0.0, "Li": 0.01}, "lowest_empty_state_shares": {"O": 0.4, "Si": 0.0, "Hf": 0.6, "Ga": 0.0, "Li": 0.0}, "threshold_shift_V": 0.162, "largest_force_left_eV_per_angstrom": 0.092, "dopants": {"Ga": {"effective_coordination_number": 3.95, "oxygen_bond_angstrom": 1.859, "share_of_its_oxygens_on_Si": 0.62, "share_of_its_oxygens_on_Hf": 0.38}, "Li": {"effective_coordination_number": 3.22, "oxygen_bond_angstrom": 1.99, "share_of_its_oxygens_on_Si": 0.5, "share_of_its_oxygens_on_Hf": 0.72}}, "Si_O_Si_bridges": 40, "oxygens_on_one_Si": 16, "O_O_bonds": 0}, "structure_from_the_learned_potentials": {"cell_angstrom": [10.5, 10.5, 28.0], "elements": "O Si O O Si O O O O O O O Si Si O O Si Si O O Si O O O O O O Si Si O Si Si O Si Si Si O Si O O O Si Si O O O O O Si Si O O Si Si O O O O O O Si O O O O Si O O O O Si O O O O Hf O O Hf O O O O O O O Hf O O O O O O Hf O O O O Hf O O O Hf Hf O O Hf Hf O O O O O O O O Hf O Hf O Hf Hf O Hf O Hf O Hf O Hf Hf O Hf O O Hf O Hf Hf O O Hf O Hf O Ga Li Li Li O O Ga O Li Li O Li O", "tags": "11101010001001110000010010011111101100010101111100010010000101001011001012222211221111222121212211221211112221111112122212222121211121212221121111111111111111", "positions_angstrom": [[1.039, 3.451, 12.051], [1.675, 6.504, 10.967], [10.197, 1.598, 10.945], [10.174, 3.996, 5.332], [6.15, 3.005, 11.284], [6.128, 1.006, 5.81], [5.704, 1.863, 10.22], [4.032, 7.667, 8.434], [0.287, 7.834, 7.648], [8.171, 8.088, 7.998], [5.441, 2.52, 12.615], [9.475, 1.37, 5.724], [5.433, 10.312, 6.705], [2.76, 4.053, 9.481], [9.803, 8.761, 9.992], [8.301, 0.25, 12.141], [9.619, 8.668, 8.398], [2.504, 10.096, 6.966], [2.319, 4.42, 5.711], [2.261, 8.677, 6.164], [0.765, 8.012, 6.104], [6.972, 6.91, 10.106], [1.303, 0.606, 6.593], [10.314, 9.224, 5.493], [7.46, 5.765, 12.59], [5.412, 8.695, 6.387], [7.575, 3.194, 5.634], [2.411, 7.011, 16.155], [4.729, 8.585, 12.016], [3.631, 3.785, 10.804], [6.447, 6.066, 11.388], [8.566, 1.37, 11.077], [9.963, 4.059, 9.975], [4.936, 7.294, 7.13], [4.575, 2.483, 13.979], [0.509, 2.992, 10.605], [6.409, 2.52, 7.937], [6.594, 1.3, 8.998], [6.242, 6.45, 7.577], [1.66, 2.812, 9.465], [8.523, 5.543, 8.556], [9.976, 8.244, 11.55], [10.264, 0.127, 6.377], [8.059, 1.024, 9.58], [3.478, 7.696, 15.197], [2.244, 7.899, 10.364], [3.973, 1.01, 14.236], [5.196, 6.99, 11.978], [9.132, 2.937, 6.041], [0.816, 5.0, 5.965], [6.099, 10.469, 8.187], [1.894, 5.397, 9.822], [6.217, 2.586, 6.311], [9.75, 4.507, 8.43], [0.11, 6.723, 11.336], [9.269, 3.171, 7.645], [0.504, 5.069, 7.563], [4.152, 6.164, 6.253], [0.719, 6.55, 5.4], [4.456, 9.188, 10.525], [3.755, 4.588, 6.484], [2.44, 6.059, 12.344], [2.544, 9.824, 8.558], [3.454, 4.271, 8.047], [0.52, 9.084, 12.431], [7.463, 6.754, 8.569], [6.047, 4.572, 10.865], [7.81, 2.781, 11.518], [3.888, 0.28, 6.564], [4.923, 3.544, 5.985], [3.312, 8.682, 9.457], [9.679, 10.195, 7.84], [1.02, 6.966, 15.285], [2.799, 2.46, 20.648], [0.073, 2.452, 20.842], [4.203, 7.702, 21.138], [2.831, 0.704, 22.599], [8.083, 0.704, 22.599], [2.441, 5.489, 18.602], [1.876, 7.575, 17.653], [0.067, 5.949, 20.847], [8.077, 4.203, 22.613], [6.17, 5.375, 17.971], [3.638, 9.777, 16.762], [9.194, 2.323, 16.883], [8.221, 7.511, 14.81], [9.45, 4.199, 21.138], [2.827, 4.201, 22.608], [0.392, 0.697, 22.657], [4.224, 8.202, 18.899], [2.79, 5.946, 20.651], [3.469, 8.83, 12.974], [8.04, 5.947, 20.652], [7.874, 6.05, 18.542], [8.05, 2.463, 20.652], [0.073, 9.447, 20.839], [5.837, 9.356, 12.974], [1.326, 3.952, 18.352], [1.54, 2.452, 22.23], [8.079, 7.7, 22.603], [8.57, 8.214, 12.316], [5.638, 7.707, 22.668], [7.742, 2.473, 15.422], [2.767, 2.298, 18.427], [3.5, 3.707, 13.878], [8.824, 4.16, 18.997], [4.203, 4.203, 21.137], [6.792, 2.455, 22.235], [5.319, 9.451, 20.846], [5.975, 9.378, 15.72], [9.649, 9.294, 16.874], [9.343, 0.721, 19.044], [3.129, 5.612, 16.681], [3.902, 4.24, 19.009], [6.924, 0.27, 18.227], [0.388, 7.7, 22.663], [7.73, 9.494, 13.606], [5.643, 0.703, 22.66], [9.455, 7.698, 21.135], [5.636, 4.203, 22.666], [8.5, 9.403, 18.531], [4.209, 0.705, 21.134], [2.828, 7.7, 22.605], [6.787, 5.952, 22.238], [5.324, 2.456, 20.845], [8.031, 2.277, 18.536], [5.316, 5.955, 20.851], [2.617, 9.528, 18.476], [2.797, 9.45, 20.649], [5.527, 9.406, 17.718], [9.743, 7.488, 16.061], [8.021, 0.673, 14.694], [1.539, 9.447, 22.23], [1.547, 0.708, 18.097], [8.049, 9.45, 20.65], [5.146, 4.264, 16.664], [0.385, 4.199, 22.664], [9.46, 0.699, 21.132], [6.79, 9.452, 22.232], [9.146, 5.89, 16.979], [6.711, 2.946, 17.223], [1.536, 5.947, 22.234], [9.323, 7.623, 19.088], [4.271, 9.61, 14.776], [4.005, 0.594, 19.006], [2.693, 4.205, 12.348], [4.327, 6.235, 14.065], [1.827, 7.941, 13.303], [10.056, 4.094, 17.476], [8.331, 4.137, 14.516], [5.707, 2.865, 15.078], [7.396, 5.782, 14.448], [7.004, 8.059, 18.063], [10.358, 0.777, 17.29], [8.705, 4.286, 12.551], [3.707, 2.81, 16.856], [0.738, 0.284, 11.994], [5.731, 5.557, 15.159]]}, "structure_after_r2SCAN": {"cell_angstrom": [10.5, 10.5, 28.0], "elements": "O Si O O Si O O O O O O O Si Si O O Si Si O O Si O O O O O O Si Si O Si Si O Si Si Si O Si O O O Si Si O O O O O Si Si O O Si Si O O O O O O Si O O O O Si O O O O Si O O O O Hf O O Hf O O O O O O O Hf O O O O O O Hf O O O O Hf O O O Hf Hf O O Hf Hf O O O O O O O O Hf O Hf O Hf Hf O Hf O Hf O Hf O Hf Hf O Hf O O Hf O Hf Hf O O Hf O Hf O Ga Li Li Li O O Ga O Li Li O Li O", "tags": "11101010001001110000010010011111101100010101111100010010000101001011001012222211221111222121212211221211112221111112122212222121211121212221121111111111111111", "positions_angstrom": [[1.11, 3.502, 12.057], [1.624, 6.53, 10.946], [10.256, 1.645, 10.888], [10.174, 3.996, 5.332], [6.218, 3.072, 11.245], [6.128, 1.006, 5.81], [5.736, 1.898, 10.23], [4.032, 7.667, 8.434], [0.287, 7.834, 7.648], [8.171, 8.088, 7.998], [5.562, 2.652, 12.615], [9.475, 1.37, 5.724], [5.433, 10.312, 6.705], [2.801, 4.108, 9.5], [9.822, 8.774, 9.992], [8.57, 0.294, 12.132], [9.619, 8.668, 8.398], [2.504, 10.096, 6.966], [2.319, 4.42, 5.711], [2.261, 8.677, 6.164], [0.765, 8.012, 6.104], [6.975, 6.961, 10.091], [1.303, 0.606, 6.593], [10.314, 9.224, 5.493], [7.509, 5.75, 12.566], [5.412, 8.695, 6.387], [7.575, 3.194, 5.634], [2.854, 7.242, 16.131], [4.792, 8.651, 11.967], [3.689, 3.9, 10.822], [6.493, 6.117, 11.382], [8.634, 1.412, 11.023], [10.022, 4.076, 9.971], [4.936, 7.294, 7.13], [4.784, 2.702, 14.026], [0.589, 3.021, 10.611], [6.409, 2.52, 7.937], [6.594, 1.3, 8.998], [6.242, 6.45, 7.577], [1.744, 2.843, 9.487], [8.523, 5.543, 8.556], [9.868, 8.193, 11.536], [10.264, 0.127, 6.377], [8.059, 0.999, 9.576], [4.011, 7.872, 15.247], [2.198, 7.941, 10.376], [4.207, 1.216, 14.299], [5.267, 7.054, 12.019], [9.132, 2.937, 6.041], [0.816, 5.0, 5.965], [6.099, 10.469, 8.187], [1.911, 5.448, 9.795], [6.217, 2.586, 6.311], [9.75, 4.507, 8.43], [0.036, 6.692, 11.282], [9.269, 3.171, 7.645], [0.504, 5.069, 7.563], [4.152, 6.164, 6.253], [0.719, 6.55, 5.4], [4.454, 9.189, 10.479], [3.755, 4.588, 6.484], [2.382, 6.131, 12.332], [2.544, 9.824, 8.558], [3.454, 4.271, 8.047], [0.344, 8.968, 12.571], [7.463, 6.754, 8.569], [6.117, 4.631, 10.804], [7.875, 2.812, 11.46], [3.888, 0.28, 6.564], [4.923, 3.544, 5.985], [3.288, 8.676, 9.448], [9.679, 10.195, 7.84], [1.487, 7.306, 15.222], [3.326, 2.691, 20.558], [0.6, 2.682, 20.753], [4.73, 7.932, 21.049], [3.358, 0.934, 22.51], [8.61, 0.934, 22.51], [2.89, 5.712, 18.538], [2.416, 7.811, 17.642], [0.594, 6.179, 20.758], [8.604, 4.433, 22.524], [6.825, 5.396, 18.008], [4.256, 9.994, 16.665], [9.618, 2.53, 16.718], [8.581, 7.596, 14.682], [9.977, 4.429, 21.049], [3.354, 4.431, 22.519], [0.919, 0.927, 22.568], [4.838, 8.398, 18.775], [3.318, 6.176, 20.561], [3.562, 8.947, 12.973], [8.567, 6.177, 20.563], [8.5, 6.218, 18.435], [8.577, 2.693, 20.563], [0.601, 9.677, 20.75], [5.929, 9.534, 12.787], [1.779, 4.17, 18.356], [2.068, 2.682, 22.141], [8.607, 7.93, 22.514], [8.393, 8.224, 12.165], [6.166, 7.937, 22.578], [8.043, 2.576, 15.338], [3.15, 2.497, 18.367], [3.702, 3.921, 13.889], [9.456, 4.353, 18.886], [4.73, 4.433, 21.048], [7.319, 2.685, 22.146], [5.847, 9.682, 20.757], [6.424, 9.36, 15.291], [10.102, 9.506, 16.734], [9.757, 0.939, 18.919], [3.472, 5.779, 16.594], [4.412, 4.497, 18.879], [7.29, 0.149, 17.997], [0.916, 7.93, 22.573], [7.818, 9.532, 13.588], [6.17, 0.933, 22.571], [9.982, 7.928, 21.046], [6.163, 4.433, 22.577], [8.981, 9.593, 18.409], [4.736, 0.935, 21.045], [3.355, 7.93, 22.516], [7.314, 6.182, 22.149], [5.851, 2.686, 20.756], [8.592, 2.579, 18.427], [5.843, 6.185, 20.762], [3.242, 9.809, 18.38], [3.324, 9.68, 20.56], [6.118, 9.231, 17.343], [10.134, 7.716, 15.884], [8.254, 0.785, 14.613], [2.067, 9.677, 22.141], [2.018, 0.867, 17.942], [8.576, 9.68, 20.561], [5.591, 4.384, 16.76], [0.913, 4.429, 22.575], [9.987, 0.929, 21.043], [7.317, 9.682, 22.143], [9.793, 6.086, 16.87], [7.089, 2.942, 17.198], [2.063, 6.177, 22.145], [9.848, 7.855, 19.02], [4.575, 9.791, 14.595], [4.401, 0.915, 18.981], [2.761, 4.298, 12.376], [4.673, 6.263, 14.215], [1.9, 7.992, 13.257], [10.614, 4.299, 17.261], [8.638, 4.246, 14.433], [6.01, 3.084, 15.038], [7.704, 5.873, 14.399], [7.707, 8.039, 17.673], [10.816, 0.941, 17.094], [8.866, 4.368, 12.41], [4.078, 3.006, 16.8], [0.143, 0.233, 12.213], [6.126, 5.734, 15.302]]}, "run_times": ["melt and quench of 2 cells with the learned potential PET-MAD, 64 runs (158 atoms): 2,067 to 6,569 s each on 4 vCPUs (AMD EPYC, Intel Xeon).", "r²SCAN relaxation, 126 runs (158 atoms): 96 to 869 s each on 16 vCPUs (AMD EPYC, Intel Xeon).", "HSE06 single point, 4 runs (158 atoms): 362 to 880 s each on 16 vCPUs (AMD EPYC, Intel Xeon)."]}